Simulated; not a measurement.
{"formula": "CuAlTe2", "space_group": "I-42d", "property": "the gap and the moments in a hybrid functional", "method": {"name": "a hybrid functional, starting from the crystal as relaxed in r²SCAN+rVV10", "program": "dft", "settings": {"hybrid": "PBE0"}, "run_in": "PBE0", "as_run": ["The DFT code calculated the crystal as relaxed in r²SCAN+rVV10, with no atom moved, in PBE0, which has 25% exact exchange at every range, with the rest of exchange and correlation from PBE."], "in_general": "Bands and any moments are made self-consistent in the hybrid from the ground state's magnetic order, with atoms held and without spin–orbit coupling. The less a crystal screens, the more exact exchange it needs. In our tests against 125 nonmagnetic solids' measured gaps, HSE06 was mostly nearer where PBE0 gave under 5 eV, which averaged 0.5 too wide. PBE0 was nearer above. Beyond 6.5 eV both fell short. The DFT code gives the levels and the moments, and our own scripts find the band edges among them.", "caveats": ["Spin–orbit coupling, which is left out, may narrow this gap. In our tests on 257 tellurides, pooled over methods from PBE and r²SCAN to hybrids and G₀W₀, it took 0.2 eV off the gap in the median, and up to 0.6."]}, "notes": ["The DFT code calculated the crystal as relaxed in r²SCAN+rVV10, with no atom moved, in PBE0, which has 25% exact exchange at every range, with the rest of exchange and correlation from PBE."], "values": {"band_gap_by_PBE0_in_eV": 2.9}, "structure": {"cell": {"a": 6.014, "c": 11.955}, "sites": [["Cu", "4a", 0, 0, 0], ["Al", "4b", 0, 0, 0.5], ["Te", "8d", 0.2408, 0.25, 0.125]], "relaxed_in": "r²SCAN+rVV10", "starting_structure": "a calculated one from the Materials Project"}, "notes_on_the_results": {"notes": ["Band gap (PBE0): 2.90 eV, direct, at Γ. Spin–orbit coupling, which is left out, may narrow this gap. In our tests on 257 tellurides, pooled over methods from PBE and r²SCAN to hybrids and G₀W₀, it took 0.2 eV off the gap in the median, and up to 0.6. r²SCAN+rVV10's own gap is 1.70 eV, and direct."]}, "run_times": {"this_calculation": ["PBE0 single point with band energies (8 atoms, 75 k-points, bands at 4 k-points): 31 s on 16 vCPUs (AMD EPYC)."]}}